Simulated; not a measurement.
{"formula": "V2Co5GaB2", "space_group": "P4/mbm", "property": "a calculation that gave no result", "of": {"calculation": "magnetocrystalline anisotropy", "settings": {"functional": "r2SCAN", "self-consistent": false}}, "method": {"name": "magnetocrystalline anisotropy, for the crystal as relaxed in r²SCAN", "program": "dft"}, "notes": ["The remaining notes are on the crystal's structure and ground state.", "r²SCAN puts the magnetic metals Cr, Fe and Co too low in energy beside many of their compounds, so one that has been made can seem unstable, most of all where that element is among its competing phases.", "r²SCAN can give a metal moments that are too large, or that the real one lacks, and can choose the wrong order."], "structure": {"cell": {"a": 8.458, "c": 2.822}, "sites": [["V", "4g", 0.1763, 0.6763, 0], ["Co", "2c", 0, 0.5, 0.5], ["Co", "8j", 0.0691, 0.2193, 0.5], ["Ga", "2a", 0, 0, 0], ["B", "4g", 0.377, 0.877, 0]], "relaxed_in": "r²SCAN", "starting_structure": "a calculated one from the Alexandria database"}, "ground_state": {"method": "r²SCAN", "program": "dft", "energy_above_hull_meV_per_atom": 99, "magnetic_order": "ferromagnetic"}, "notes_on_the_results": {"notes": ["The anisotropy is not settled, since the spins' response to spin–orbit coupling comes out unstable. An unstable response may be the method's fault, or the calculated collinear order may be no minimum."]}, "run_times": {"this_calculation": ["r²SCAN single point with force-theorem magnetic anisotropy, stopped by an error, 3 runs (20 atoms, 325 k-points, spin-polarised): 58 s to 7.7 min each on 16 vCPUs, summing to 11 min."]}}